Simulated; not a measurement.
{"material": "amorphous SiO₂/largely crystalline HfO₂ with an oxide layer of 75% Ti and 25% Lu", "family": "dipole layers between amorphous silica and largely crystalline hafnia", "design": {"dopant": "Ti", "codopant": "Lu", "share": 25}, "added_cations_1e14_per_cm2": {"Lu": 1.81, "Ti": 5.44}, "method": "Learned potentials made this structure. NEP89 quenched the two films, and PET-MAD relaxed them, and then, with every mass set to 25 u, melted the middle of the stack at 5000 K, held it at 3200 K for 4.5 ps, cooled it to 1400 K in 9 ps and then to 100 K, and relaxed it. r²SCAN at 500 eV (PAW, Γ point, dipole correction) then relaxed it for up to 12 steps, towards 0.12 eV/Å. Atoms tagged 0 stayed where the potentials put them, and those tagged 2 moved as one body. The undoped stacks' and crystalline oxides' values were calculated beforehand in the DFT code, with the same PAW files. A threshold shift is the vacuum step of a blank, which is the same stack with a layer of HfO₂, less this stack's.", "check_against_measurements": "This method missed its check: for six elements, differences between mean shifts were 0.32 V off, where 0.25 was allowed and predicting no change gives 0.44. That supports a large change's direction, and not its size. The other quantities are unchecked. No measured shift was compared for Lu. Measured with Ti alone, in other stacks: about +0.25 V for 1 nm of its oxide (Maeng et al., Applied Physics Letters 96, 082905, 2010).", "limits": "There is no silicon channel, gate metal or fixed charge, and the layer was put at the interface by hand. The potentials have no explicit long-range electrostatics. PET-MAD's energies favour large dipoles more than r²SCAN's do, so it probably exaggerates differences between layers. The slab's free faces can set its gap. The melt's height is fixed by an assumed volume for each oxide, which the added thickness mostly repeats.", "note": "This is one small glass. Its step scatters from glass to glass by 0.6 to 1.2 V, depending on the layer, so only the mean of many is a prediction. A state's shares are as the DFT code divides it among the atoms, and another division would give other shares.", "zero_of_the_shifts": "The blank only adds HfO₂ to HfO₂, which should shift nothing, yet its vacuum step lies 0.26 ± 0.05 V from that of the stack with no layer, for an unknown cause. So the zero of these shifts is unsure by about that much, and those from the blank were mostly more negative than the measured ones. This layer's mean shift is negative from the blank and positive from the stack with no layer, so the calculation doesn't show which way it moves a threshold.", "threshold_shift_of_all_cells_V": {"mean": -0.099, "standard_error": 0.064, "cells": 126, "mean_from_the_stack_with_no_layer": 0.167}, "r2SCAN": {"vacuum_step_hafnia_less_silica_eV": -1.823, "slab_gap_eV": 2.794, "highest_filled_state_shares": {"O": 0.92, "Si": 0.03, "Hf": 0.01, "Lu": 0.04, "Ti": 0.0}, "lowest_empty_state_shares": {"O": 0.21, "Si": 0.01, "Hf": 0.03, "Lu": 0.0, "Ti": 0.76}, "threshold_shift_V": 0.484, "largest_force_left_eV_per_angstrom": 0.073, "dopants": {"Lu": {"effective_coordination_number": 5.7, "oxygen_bond_angstrom": 2.244, "share_of_its_oxygens_on_Si": 0.46, "share_of_its_oxygens_on_Hf": 0.54}, "Ti": {"effective_coordination_number": 4.71, "oxygen_bond_angstrom": 1.896, "share_of_its_oxygens_on_Si": 0.26, "share_of_its_oxygens_on_Hf": 0.7}}, "Si_O_Si_bridges": 42, "oxygens_on_one_Si": 13, "O_O_bonds": 0}, "structure_from_the_learned_potentials": {"cell_angstrom": [10.5, 10.5, 29.0], "elements": "O Si O O O O Si O O O Si O O O Si O O Si O Si O Si O O O Si O Si Si O Si Si O O O O Si O O O O O Si O O O O O Si Si Si Si O O O O O O O O Si O O Si Si Si O O Si O Si O Hf O O O Hf Hf Hf O O O Hf Hf O O O Hf Hf O O Hf O O O O Hf O O Hf Hf Hf O O O O O O Hf O Hf O O O O O Hf O Hf Hf O Hf O Hf O O O O O O Hf O Hf O O O O O Hf Hf O O O O Lu O Ti O O O O O O O O Ti O Ti Ti O Ti O O O Lu O Ti", "tags": "10101111011001011011101010001011110111000010000100101010010000010110110022222221112212211212111112211222112221112121212121212121221122121211121111111111111111111111111", "positions_angstrom": [[5.002, 5.774, 17.156], [9.276, 6.598, 8.782], [1.894, 10.355, 10.912], [2.996, 5.014, 5.064], [8.398, 10.256, 13.355], [0.624, 9.29, 13.528], [10.441, 4.55, 12.463], [0.341, 0.943, 12.592], [1.563, 6.036, 6.795], [8.688, 6.261, 10.24], [10.239, 1.947, 11.48], [9.256, 2.443, 7.349], [2.486, 1.594, 8.789], [3.483, 8.741, 15.184], [8.118, 1.306, 7.238], [9.173, 1.267, 10.476], [3.754, 6.083, 11.752], [5.619, 5.34, 8.336], [4.198, 1.097, 10.777], [3.003, 0.451, 9.875], [9.498, 5.859, 12.737], [3.418, 9.474, 7.319], [4.551, 3.561, 11.803], [8.483, 7.932, 8.263], [6.619, 2.185, 10.996], [4.455, 5.193, 5.767], [5.246, 6.572, 5.405], [1.819, 4.564, 6.132], [9.743, 10.015, 14.272], [4.248, 5.209, 7.425], [5.149, 2.062, 11.656], [1.359, 3.851, 10.054], [9.478, 3.252, 12.077], [0.704, 4.952, 11.05], [0.328, 7.123, 8.728], [5.872, 9.326, 13.162], [1.655, 10.265, 12.567], [2.908, 4.28, 9.894], [0.644, 3.569, 8.636], [4.739, 2.2, 7.482], [10.146, 8.079, 6.354], [4.772, 8.794, 6.743], [8.311, 6.479, 11.798], [6.522, 4.073, 7.816], [7.016, 1.912, 6.204], [3.622, 9.763, 8.921], [6.17, 6.789, 7.863], [7.154, 10.186, 10.961], [5.922, 2.996, 6.725], [5.887, 7.631, 6.49], [7.573, 1.095, 10.253], [8.675, 8.676, 6.838], [5.203, 1.418, 13.178], [8.685, 10.321, 6.886], [1.136, 2.448, 10.823], [0.257, 4.085, 6.029], [2.465, 3.141, 6.653], [1.603, 4.687, 18.638], [2.119, 8.528, 7.172], [7.323, 1.287, 8.653], [10.026, 3.853, 7.482], [3.101, 0.407, 6.586], [5.366, 3.873, 5.465], [7.344, 9.448, 12.41], [0.922, 7.451, 7.234], [6.198, 5.832, 18.297], [7.523, 6.506, 14.856], [9.201, 5.213, 7.883], [4.108, 4.804, 10.851], [5.331, 5.24, 9.889], [3.167, 1.871, 7.334], [7.318, 8.254, 6.0], [9.766, 2.363, 22.406], [8.411, 9.367, 23.866], [3.16, 5.863, 23.876], [8.41, 5.863, 23.868], [9.778, 5.862, 22.399], [7.109, 4.111, 23.505], [9.778, 9.364, 22.397], [9.568, 5.687, 20.121], [3.081, 9.057, 12.654], [4.32, 9.303, 20.273], [1.864, 7.613, 23.506], [7.115, 7.614, 23.497], [4.434, 0.478, 15.475], [8.352, 0.627, 21.916], [5.961, 2.365, 23.934], [10.463, 9.061, 18.447], [5.712, 8.982, 18.571], [3.102, 4.106, 21.925], [1.853, 1.263, 16.877], [1.856, 0.615, 23.513], [0.85, 4.01, 13.651], [1.251, 9.121, 16.829], [2.639, 6.41, 16.3], [7.219, 2.306, 19.866], [2.816, 4.442, 16.674], [0.708, 2.363, 23.936], [5.631, 4.111, 22.121], [8.153, 7.549, 16.473], [5.246, 2.427, 15.045], [4.526, 5.864, 22.404], [0.382, 4.111, 22.123], [5.97, 5.868, 23.926], [8.537, 8.807, 18.001], [1.046, 7.338, 19.177], [3.114, 7.616, 21.922], [5.63, 0.617, 22.121], [4.514, 2.365, 22.413], [9.606, 3.972, 18.2], [8.524, 0.652, 19.775], [7.672, 5.986, 17.669], [5.971, 9.362, 23.927], [3.674, 5.88, 20.118], [5.641, 7.615, 22.11], [9.647, 2.398, 20.255], [7.109, 0.616, 23.505], [6.158, 2.285, 16.775], [4.525, 9.365, 22.405], [2.991, 10.174, 16.806], [3.152, 2.366, 23.894], [2.934, 7.735, 19.767], [8.353, 4.104, 21.917], [8.319, 4.003, 19.781], [0.719, 5.867, 23.93], [6.325, 4.426, 19.126], [3.16, 9.366, 23.878], [1.891, 2.122, 19.611], [0.382, 0.618, 22.122], [3.101, 0.627, 21.927], [0.536, 2.358, 18.085], [10.132, 6.765, 17.011], [1.857, 4.11, 23.512], [8.402, 2.365, 23.885], [9.674, 9.543, 20.297], [0.393, 7.614, 22.113], [4.33, 2.308, 20.33], [8.366, 7.616, 21.912], [5.633, 2.156, 18.634], [3.06, 3.941, 19.844], [1.905, 9.814, 19.415], [0.718, 9.361, 23.929], [4.724, 6.559, 14.392], [5.977, 7.151, 19.252], [0.909, 7.639, 15.331], [6.343, 3.896, 14.359], [10.496, 5.702, 18.527], [3.786, 8.362, 17.893], [6.926, 5.732, 12.194], [3.507, 3.325, 15.198], [6.707, 0.167, 18.93], [9.408, 8.67, 15.205], [10.166, 0.806, 15.102], [1.854, 6.718, 13.659], [2.603, 0.705, 13.576], [3.032, 0.601, 19.926], [1.063, 3.556, 16.437], [4.288, 10.138, 13.792], [6.364, 5.618, 13.914], [9.927, 0.684, 18.245], [4.35, 7.281, 16.158], [4.168, 0.538, 18.351], [8.068, 8.04, 12.106], [3.932, 3.489, 18.097], [1.228, 2.19, 14.671], [6.073, 8.26, 16.674], [3.359, 7.217, 13.114]]}, "structure_after_r2SCAN": {"cell_angstrom": [10.5, 10.5, 29.0], "elements": "O Si O O O O Si O O O Si O O O Si O O Si O Si O Si O O O Si O Si Si O Si Si O O O O Si O O O O O Si O O O O O Si Si Si Si O O O O O O O O Si O O Si Si Si O O Si O Si O Hf O O O Hf Hf Hf O O O Hf Hf O O O Hf Hf O O Hf O O O O Hf O O Hf Hf Hf O O O O O O Hf O Hf O O O O O Hf O Hf Hf O Hf O Hf O O O O O O Hf O Hf O O O O O Hf Hf O O O O Lu O Ti O O O O O O O O Ti O Ti Ti O Ti O O O Lu O Ti", "tags": "10101111011001011011101010001011110111000010000100101010010000010110110022222221112212211212111112211222112221112121212121212121221122121211121111111111111111111111111", "positions_angstrom": [[5.031, 5.846, 17.074], [9.276, 6.598, 8.782], [1.88, 10.382, 10.887], [2.996, 5.014, 5.064], [8.409, 10.319, 13.304], [0.64, 9.347, 13.504], [10.44, 4.603, 12.432], [0.349, 0.989, 12.58], [1.563, 6.036, 6.795], [8.68, 6.268, 10.232], [10.236, 1.995, 11.473], [9.256, 2.443, 7.349], [2.486, 1.594, 8.789], [3.487, 8.808, 15.134], [8.118, 1.306, 7.238], [9.168, 1.307, 10.481], [3.754, 6.122, 11.679], [5.619, 5.34, 8.336], [4.202, 1.098, 10.77], [3.009, 0.457, 9.862], [9.493, 5.903, 12.72], [3.418, 9.474, 7.319], [4.517, 3.577, 11.789], [8.483, 7.932, 8.263], [6.614, 2.23, 10.968], [4.455, 5.193, 5.767], [5.246, 6.572, 5.405], [1.819, 4.564, 6.132], [9.751, 10.095, 14.226], [4.248, 5.209, 7.425], [5.144, 2.092, 11.623], [1.358, 3.884, 10.041], [9.477, 3.301, 12.067], [0.69, 4.997, 11.013], [0.328, 7.123, 8.728], [5.891, 9.347, 13.141], [1.671, 10.312, 12.538], [2.904, 4.302, 9.861], [0.644, 3.569, 8.636], [4.739, 2.2, 7.482], [10.146, 8.079, 6.354], [4.772, 8.794, 6.743], [8.308, 6.519, 11.782], [6.522, 4.073, 7.816], [7.016, 1.912, 6.204], [3.622, 9.763, 8.921], [6.17, 6.789, 7.863], [7.143, 10.22, 10.941], [5.922, 2.996, 6.725], [5.887, 7.631, 6.49], [7.572, 1.129, 10.247], [8.675, 8.676, 6.838], [5.232, 1.449, 13.139], [8.685, 10.321, 6.886], [1.139, 2.492, 10.829], [0.257, 4.085, 6.029], [2.465, 3.141, 6.653], [1.66, 4.75, 18.562], [2.119, 8.528, 7.172], [7.323, 1.287, 8.653], [10.026, 3.853, 7.482], [3.101, 0.407, 6.586], [5.366, 3.873, 5.465], [7.355, 9.485, 12.382], [0.922, 7.451, 7.234], [6.227, 5.897, 18.216], [7.524, 6.582, 14.79], [9.201, 5.213, 7.883], [4.102, 4.813, 10.819], [5.35, 5.227, 9.888], [3.167, 1.871, 7.334], [7.318, 8.254, 6.0], [9.83, 2.421, 22.3], [8.476, 9.425, 23.76], [3.225, 5.921, 23.77], [8.475, 5.92, 23.762], [9.843, 5.92, 22.293], [7.174, 4.168, 23.399], [9.843, 9.422, 22.291], [9.642, 5.752, 20.035], [3.103, 9.117, 12.614], [4.366, 9.376, 20.176], [1.928, 7.67, 23.4], [7.18, 7.671, 23.391], [4.463, 0.531, 15.426], [8.417, 0.685, 21.81], [6.026, 2.423, 23.828], [10.478, 9.082, 18.34], [5.766, 9.047, 18.473], [3.167, 4.163, 21.819], [1.887, 1.341, 16.8], [1.921, 0.673, 23.407], [0.872, 4.074, 13.605], [1.275, 9.191, 16.741], [2.643, 6.47, 16.226], [7.313, 2.375, 19.719], [2.847, 4.494, 16.593], [0.773, 2.421, 23.83], [5.696, 4.168, 22.015], [8.144, 7.636, 16.398], [5.28, 2.476, 14.982], [4.591, 5.921, 22.298], [0.447, 4.168, 22.017], [6.035, 5.926, 23.82], [8.517, 8.898, 17.94], [1.12, 7.397, 19.098], [3.179, 7.673, 21.816], [5.695, 0.675, 22.015], [4.579, 2.422, 22.307], [9.662, 4.058, 18.106], [8.582, 0.698, 19.664], [7.7, 6.054, 17.582], [6.036, 9.42, 23.821], [3.74, 5.938, 20.012], [5.706, 7.673, 22.004], [9.72, 2.459, 20.137], [7.174, 0.674, 23.399], [6.222, 2.317, 16.691], [4.59, 9.423, 22.299], [3.006, 10.244, 16.746], [3.217, 2.424, 23.788], [3.0, 7.784, 19.667], [8.418, 4.162, 21.811], [8.371, 4.077, 19.673], [0.784, 5.924, 23.824], [6.364, 4.501, 19.056], [3.224, 9.424, 23.772], [1.953, 2.181, 19.512], [0.447, 0.675, 22.016], [3.166, 0.685, 21.821], [0.566, 2.411, 18.02], [10.155, 6.912, 16.986], [1.922, 4.168, 23.406], [8.467, 2.423, 23.779], [9.748, 9.594, 20.198], [0.458, 7.672, 22.007], [4.391, 2.361, 20.232], [8.43, 7.673, 21.806], [5.69, 2.202, 18.537], [3.123, 3.994, 19.737], [1.961, 9.888, 19.269], [0.783, 9.418, 23.823], [4.705, 6.623, 14.321], [6.006, 7.222, 19.162], [0.936, 7.721, 15.246], [6.341, 3.97, 14.317], [10.558, 5.772, 18.443], [3.825, 8.42, 17.805], [6.906, 5.795, 12.155], [3.543, 3.372, 15.131], [6.729, 0.235, 18.888], [9.414, 8.746, 15.153], [10.162, 0.882, 15.067], [1.861, 6.77, 13.575], [2.619, 0.755, 13.545], [3.092, 0.652, 19.832], [1.093, 3.628, 16.37], [4.313, 10.189, 13.756], [6.349, 5.687, 13.872], [9.977, 0.724, 18.152], [4.346, 7.343, 16.083], [4.213, 0.603, 18.253], [8.091, 8.085, 12.083], [3.99, 3.552, 17.997], [1.25, 2.25, 14.617], [6.096, 8.336, 16.582], [3.368, 7.263, 13.022]]}, "run_times": ["melt and quench of 2 cells with the learned potential PET-MAD, 64 runs (167 atoms): 2,076 to 5,847 s each on 4 vCPUs (AMD EPYC, Intel Xeon).", "r²SCAN relaxation, 128 runs (167 atoms): 122 to 1,165 s each on 16 vCPUs (AMD EPYC, Intel Xeon).", "HSE06 single point, 4 runs (167 atoms): 754 to 1,381 s each on 16 vCPUs (Intel Xeon)."]}